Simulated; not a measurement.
{"formula": "Mg3V2O8", "space_group": "Cmce", "property": "electric field gradients and quadrupole couplings", "method": {"name": "r²SCAN", "program": "dft", "known_error": "In our tests on 74 crystals, 83 quadrupole couplings of various elements lay typically 10% from the measured ones, and within 25% four times in five, though small ones can be far off."}, "notes": ["The gradients are for atoms at rest. Vzz is the tensor's principal value of largest size. A coupling is the size of eQVzz/h, for the isotope's tabulated quadrupole moment Q (Stone, IAEA, INDC(NDS)-0833, 2021). A site's number counts its element's sites in the structure's order.", "The remaining notes are on the crystal's structure and ground state.", "In our tests on thirteen oxides of pentavalent V, the gap in r²SCAN was from 13% narrower than the measured one to 30% wider, and more often wider."], "caution": "Some of these results are doubtful; see the notes after them.", "structure": {"cell": {"a": 6.031, "b": 11.438, "c": 8.29}, "sites": [["Mg", "4a", 0, 0, 0], ["Mg", "8e", 0.25, 0.1357, 0.25], ["V", "8f", 0, 0.1203, 0.6198], ["O", "8f", 0, 0.0025, 0.2459], ["O", "8f", 0, 0.2481, 0.7264], ["O", "16g", 0.2286, 0.1176, 0.5011]], "relaxed_in": "r²SCAN", "starting_structure": "a calculated one from the Materials Project"}, "values": {"sites": {"Mg1": {"Vzz_1e21_V_per_m2": 1.44, "asymmetry": 0.77, "isotope": "25Mg", "quadrupole_coupling_size_MHz": 6.93, "highest_NQR_line_MHz": 1.91}, "Mg2": {"Vzz_1e21_V_per_m2": 0.31, "asymmetry": 0.47, "isotope": "25Mg", "quadrupole_coupling_size_MHz": 1.51, "highest_NQR_line_MHz": 0.435}, "V": {"Vzz_1e21_V_per_m2": -0.83, "asymmetry": 0.95, "Vzz_axis": "towards a neighbouring O", "isotope": "51V", "quadrupole_coupling_size_MHz": 1.04, "highest_NQR_line_MHz": 0.202}, "O1": {"Vzz_1e21_V_per_m2": 4.13, "asymmetry": 0.24, "isotope": "17O", "quadrupole_coupling_size_MHz": 2.56, "highest_NQR_line_MHz": 0.759}, "O2": {"Vzz_1e21_V_per_m2": 3.16, "asymmetry": 0.24, "isotope": "17O", "quadrupole_coupling_size_MHz": 1.95, "highest_NQR_line_MHz": 0.58}, "O3": {"Vzz_1e21_V_per_m2": 3.08, "asymmetry": 0.55, "isotope": "17O", "quadrupole_coupling_size_MHz": 1.91, "highest_NQR_line_MHz": 0.544}}}, "ground_state": {"method": "r²SCAN", "program": "dft", "energy_above_hull_meV_per_atom": 0, "magnetic_order": "none"}, "notes_on_the_results": {"notes": ["By Löwdin's projections, V's d orbitals hold 3.24 electrons, and dxy + dx²−y² − (dxz + dyz)/2 − dz² is −0.06, with z along the axis of Vzz. These counts move charge from anions to cations, so they compare only between sites with like neighbours, and to about 0.03 electron. A positive imbalance makes Vzz more positive, but uneven p orbitals, which aren't counted, often outweigh it.", "Where the asymmetry is near 1, Vzz's sign and axis say little.", "The remaining notes are on the crystal's structure and ground state.", "Learned potentials relaxed some other structures of this formula and put them higher, and DFT didn't calculate them, so one may still be lower."]}, "run_times": {"this_property": ["r²SCAN single point with electric field gradients (26 atoms, 144 k-points): 7 s on 16 vCPUs (AMD EPYC).", "r²SCAN single point (26 atoms, 144 k-points): 10 s on 16 vCPUs (AMD EPYC).", "Together these used 4.5 vCPU-minutes."]}}